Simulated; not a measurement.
{"formula": "Li2AgCrF8", "space_group": "Cmmm", "property": "orbital make-up of the electronic states", "method": {"name": "r²SCAN+U (U = 1 eV on Cr), with Löwdin's projections of the states", "program": "our DFT code", "known_error": "In our tests on eleven compounds of Cr to Ni, VASP's U, which acts on other orbitals than our DFT code's, gave the d states 1 to 9 points more of the valence edge, in one made the lowest empty state another band's, and moved the d states' centre up by up to 0.4 eV and the anion's p down by up to 0.6 in the five where those were compared, while another choice of orbitals often changes a share by 10 to 60% of itself."}, "notes": ["Our DFT code projects the states on free atoms' orbitals, made orthogonal by Löwdin's method, and our own script averages over energy, so counts and shares are approximate.", "A shell's centre is the mean energy of the middle 80% of its filled states, over all its element's atoms, and its marks are the means around their 10% and 90% points. Its count includes its share of the bonds, so a formally empty shell has one too.", "What a shell has below the lowest energy that is counted, as in the 2s bands of N, O and F, is left out, so its count can be short.", "Energies are from the valence-band top, and states are counted down to −12 eV. A shell may have gaps between its marks, so its centre is a mean and needn't be a level. Weight in a distant band can pull a mark far out, and the centre too.", "The U lowers the filled states of the shell that it acts on and raises the empty ones, so these figures depend on its size.", "The shares of the highest filled and the lowest empty state are means over any states that are degenerate with them. Those within 0.3 eV can differ, since a flatter band nearby can outweigh that state.", "The rest of the states lies in shells that aren't named, such as most elements' outer s, or in no orbital, as between the atoms. Most metals' empty p shells aren't projected on, so their neighbours' counts and shares take in part of that weight.", "The remaining notes are on the crystal's structure and ground state.", "r²SCAN+U can choose the wrong magnetic order, or give one to a crystal that really has none."], "caution": "The crystal's structure or ground state is in some doubt; see the notes after the results.", "values": {"filled_shells": {"Ag 4d": {"electrons_per_atom": 9.3, "centre_eV": -2.18, "lower_mark_eV": -4.7, "upper_mark_eV": -0.6}, "Cr 3d": {"electrons_per_atom": 3.7, "centre_eV": -3.91, "lower_mark_eV": -5.8, "upper_mark_eV": -0.7}, "F 2p": {"electrons_per_atom": 5.6, "centre_eV": -3.48, "lower_mark_eV": -5.4, "upper_mark_eV": -1.7}}, "shares_within_0.3_eV_of_the_valence_band_top_percent": {"F 2p": 47, "Ag 4d": 47, "Cr 3d": 2, "the rest": 4}, "shares_within_0.3_eV_of_the_conduction_band_bottom_percent": {"Cr 3d": 67, "F 2p": 28, "the rest": 4}, "shares_of_the_highest_filled_state_percent": {"F 2p": 52, "Ag 4d": 45, "the rest": 3}, "shares_of_the_lowest_empty_state_percent": {"Cr 3d": 68, "F 2p": 27, "the rest": 5}}, "structure": {"cell": {"a": 6.48, "b": 6.424, "c": 6.605}, "sites": [["Li", "4k", 0, 0, 0.2361], ["Ag", "2b", 0.5, 0, 0], ["Cr", "2c", 0.5, 0, 0.5], ["F", "4g", 0.1879, 0, 0], ["F", "4h", 0.2231, 0, 0.5], ["F", "8n", 0, 0.3022, 0.2977]], "relaxed_in": "r²SCAN+U (U = 1 eV on Cr)", "starting_structure": "a calculated one from the Alexandria database"}, "ground_state": {"method": "r²SCAN+U", "program": "our DFT code", "energy_above_hull_meV_per_atom": 33, "magnetic_order": "antiferromagnetic"}, "notes_on_the_results": {"notes": ["The remaining notes are on the crystal's structure and ground state.", "The electrons with a U may settle in several states, and this is the lowest that a search found in this cell.", "The crystal has moments on Ag, which has no U, and in our tests on such compounds the gap in r²SCAN+U was typically a third of HSE06's."]}, "run_times": {"this_property": ["Our DFT code, r²SCAN+U single point with density of states (24 atoms, 140 k-points, 648-point k-mesh for the density of states, spin-polarised): 67 s on 16 vCPUs (Intel Xeon)."]}}